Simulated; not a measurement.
{"step": "Ni(CH2CHCH2)2* + O* → Ni(CH2CHCH2)(CH2CHCH)* + OH*", "face": "Ni(111)", "about": "Part of a network of reactions for the thermal atomic layer deposition of Ni on itself. The slab was cut from the crystal at rev-vdW-DF2's lattice (a = 3.497 Å), and is 6.1 Å thick, with its lowest 50% of atoms held. It's a magnet in rev-vdW-DF2, with up to 0.7 μB on an atom, and the learned potentials that proposed its structures take no spin. In rev-vdW-DF2's tests of this slab with Cl, CO and an adatom, a finer k-mesh than the energies' moved an energy of adsorption by up to 0.01 eV (0.8%), a wider cell (where the site was the same) by 0.007 eV (0.4%), and more held layers by 0.01 eV (0.6%), where the percentages are of those energies' mean size. r²SCAN+rVV10 makes the clean slab a stronger magnet than rev-vdW-DF2 does (0.81 μB an atom against 0.65), and can stand apart on it: counted from CH₄ and H₂, it puts a C atom 0.48 eV higher, against at most 0.13 on the pure metals without spin.", "method": "Plane-wave PAW DFT in our DFT code. rev-vdW-DF2 made the structures and vibrations, from starts that learned potentials proposed, and r²SCAN+rVV10, optB88-vdW and RPBE are single points on those structures. optB88-vdW is close kin to rev-vdW-DF2, so their agreement shows little, and RPBE has no dispersion, so it binds large fragments too weakly. A star marks what is adsorbed. Each fragment is alone in its cell on a clean face, where a film that grows is crowded and rough. Energies are electronic, with no zero-point energy unless they say so. The slab is Ni64, with its lowest 32 atoms held, in a cell of 0.85 nm² by 22.5 Å, with a dipole correction. Its k-mesh is 2×2 shifted for structures and 3×3 shifted for energies, which are extrapolated from a Gaussian smearing of 0.2 eV. Each energy had a search for lower electronic states. rev-vdW-DF2's also tested for a magnet, and the other methods have spin only where it found one. Wavenumbers are with the slab held still, so by the reduced mass the stretch of a bond to one of its atoms is too low, by up to about half where that atom is much the lighter. Reactants and products are each at their lowest found, and apart, from runs that aren't among those timed here. For a metal complex that any cycle doses, a whole silane, H2, O2, O3 and N2O, that is only among the forms in which it lands from the gas. Atoms count as bonded within 1.22 times the sum of their covalent radii plus 0.1 Å, and hollows of different stacking aren't told apart.", "search": "The learned potential PET-MAD began 18 scans and 40 guesses with the bonds half made, and refined the lowest, which it also tried at 24 other places. Another learned potential climbed from 32 copies of the lowest tops. DFT tried 3 of the lowest paths, and a lower one may exist. Moves between sites and conformers are taken to be faster than the step. One calculator jumped between all these structures, which is the likely cause of any warning on its trajectory's energy.", "known_errors": ["Against 15 barriers of small molecules on Ru, Rh, Ir and NiAl, derived from measurements (three are those of functionals that match molecular beams, one of them RPBE), the mean absolute error was 0.41 eV (46% of the mean size) in rev-vdW-DF2, 0.50 (55%) in r²SCAN+rVV10, 0.35 (39%) in optB88-vdW and 0.16 (18%) in RPBE. On average rev-vdW-DF2 put the 7 from the gas 0.56 eV (77%) too low, the 5 splittings on the surface 0.29 eV (31%) too low and the 3 recombinations 0.28 eV (22%) too high. In rev-vdW-DF2, 29 differences between them of over 0.2 eV (0.87 on average) were 58% off, and 86% had the right sign. So rev-vdW-DF2 missed our pass mark (0.2 eV and 25%, with differences under 50% off and 85% right in sign). RPBE met it. Trends between faces are barely tested. No measured case had a halogen, a precursor or a large ligand, or was on Mo or a silicide.", "In all 26 whole reactions that were checked against tabulated enthalpies (of metal halides, carbonyls and RuO₄), all four methods put the way from the gaseous precursor to the film too far uphill, by a mean 1.6 to 1.9 eV a molecule (47% to 57% of the mean size). Their spread doesn't show this error, and how it's shared among the steps is unknown.", "A random 162 steps were searched again on PET-MAD alone, about three times as hard and from another seed. In rev-vdW-DF2 its top was over 0.1 eV lower (about 14% of a typical barrier) in 24, and that much higher in 11. Only 10 of the lower ones were converged saddles that lead to the products, and those were at most 0.5 eV lower.", "As a test of the program alone, VASP made r²SCAN+rVV10 single points on the same structures for 1099 steps of smaller fragments without spin. Its barriers differed from our DFT code's by a mean 0.004 eV (0.6% of their mean size), and by at most 0.03."], "outcome": "The top is a saddle that was converged on DFT's forces, with a negative curvature along its mode. DFT relaxations from its two sides gave the structures before and after it. Those could stop at 0.05 eV/Å, so either may be a shelf and no true minimum.", "top_above_the_reactants_eV": {"rev-vdW-DF2": 1.07, "r²SCAN+rVV10": 0.9, "optB88-vdW": 1.09, "RPBE": 1.1, "range": "0.20 eV, 19% of their mean size (0.19 eV without RPBE)"}, "reaction_energy_eV": {"rev-vdW-DF2": -0.25, "r²SCAN+rVV10": -0.49, "optB88-vdW": -0.29, "RPBE": -0.43, "range": "0.24 eV, 66% of their mean size (0.24 eV without RPBE)", "signs": "agree"}, "rates": {"about": "By transition-state theory, at kT/h over the highest in free energy of the top and the two sides, with no tunnelling, diffusion or count of equivalent paths. Where two fragments meet, a constant is per site, and is to be multiplied by both coverages. The adsorbate's atoms vibrate harmonically on a rigid slab, with imaginary modes and those under 50 cm⁻¹ raised to that, which understates the entropy of what is loosely bound.", "°C": [200, 300, 400], "forward": {"rev-vdW-DF2_zero_point_change_to_the_top_eV": -0.16, "rev-vdW-DF2_prefactor_over_the_top_at_300_°C_per_s": "1.1e+13", "log10_rate_constant_per_s": {"rev-vdW-DF2": [3.3, 5.0, 6.3], "r²SCAN+rVV10": [5.1, 6.5, 7.6], "optB88-vdW": [3.1, 4.9, 6.2], "RPBE": [2.9, 4.8, 6.1], "range": [2.2, 1.7, 1.5], "range_without_RPBE": [2.0, 1.6, 1.4]}}, "backward": {"rev-vdW-DF2_zero_point_change_to_the_top_eV": -0.16, "rev-vdW-DF2_prefactor_over_the_top_at_300_°C_per_s": "2.3e+12", "log10_rate_constant_per_s": {"rev-vdW-DF2": [0.0, 2.1, 3.7], "r²SCAN+rVV10": [-0.7, 1.6, 3.2], "optB88-vdW": [-0.5, 1.7, 3.3], "RPBE": [-2.2, 0.4, 2.2], "range": [2.2, 1.7, 1.5], "range_without_RPBE": [0.7, 0.5, 0.5]}}}, "in_rev-vdW-DF2": {"apart": {"Ni(CH2CHCH2)2*": "Ni to 4 Ni; C to 3 Ni (×2); C to 1 Ni (×2)", "O*": "O to 3 Ni", "Ni(CH2CHCH2)(CH2CHCH)*": "Ni to 3 Ni; C to 2 Ni (×2); C to 1 Ni", "OH*": "O to 3 Ni"}, "along_the_path": {"before": {"eV_against_the_top_on_the_structures_mesh": -1.15, "parting_C10–H12_Å": 1.13, "forming_H12–O18_Å": 2.98, "bonded": "Ni to 4 Ni; C to 3 Ni (×2); C to 1 Ni (×2); O to 3 Ni"}, "top": {"eV_against_the_top_on_the_structures_mesh": 0.0, "parting_C10–H12_Å": 1.44, "forming_H12–O18_Å": 1.27, "bonded": "Ni to 3 Ni; C to 3 Ni (×2); C to 1 Ni (×2); H to 1 Ni; O to 3 Ni"}, "after": {"eV_against_the_top_on_the_structures_mesh": -0.67, "parting_C10–H12_Å": 2.55, "forming_H12–O18_Å": 0.98, "bonded": "Ni to 3 Ni; C to 3 Ni (×2); C to 1 Ni; H to 1 Ni; O to 2 Ni"}}, "at_the_top": {"bonds_to_the_slab_Å": {"Ni1–Ni(s)": [2.31, 2.37, 2.5], "C2–Ni(s)": [2.12, 2.14, 2.27], "C5–Ni(s)": [2.1], "C10–Ni(s)": [2.02, 2.03, 2.14], "H12–Ni(s)": [1.79], "C13–Ni(s)": [2.36], "O18–Ni(s)": [1.88, 1.89, 2.13]}, "own_bonds_Å": {"C2–C5": 1.46, "Ni1–C7": 1.95, "C5–C7": 1.44, "Ni1–C13": 2.21, "C10–C13": 1.46, "Ni1–C15": 1.98, "C13–C15": 1.43}, "bader_charge_e": -1.16, "bader_charges_e": {"Ni1": 0.33, "C2": -0.27, "C5": -0.09, "C7": -0.13, "C10": -0.46, "C13": -0.08, "C15": -0.13, "O18": -0.96}, "work_function_eV": {"clean": 5.33, "with_it": 4.23}, "d_band_centre_of_the_bonded_atoms_when_clean_eV": -1.46, "moment_of_the_cell_μB": {"clean": 41.45, "with_it": 40.4}, "largest_move_of_a_slab_atom_Å": 0.25, "wavenumbers_cm-1": "1553i 69 80 93 134 142 176 179 205 223 274 280 312 346 353 427 437 441 457 505 522 625 673 686 708 814 878 887 899 921 929 999 1022 1051 1144 1156 1170 1176 1204 1273 1324 1364 1368 1413 1435 2561 2621 2827 2941 2990 2998 3003 3043 3080", "structure_Å": "Ni1 0.00 0.00 1.87; C2 -2.22 2.73 1.73; H3 -1.37 3.36 2.08; H4 -3.19 3.28 1.91; C5 -2.23 1.40 2.32; H6 -3.20 0.90 2.40; C7 -1.17 0.89 3.15; H8 -1.49 0.15 3.90; H9 -0.47 1.64 3.55; C10 2.83 -1.48 1.54; H11 2.72 -2.57 1.86; H12 4.26 -1.44 1.70; C13 2.06 -0.59 2.40; H14 2.51 0.40 2.54; C15 1.01 -0.95 3.29; H16 0.67 -1.99 3.30; H17 0.92 -0.42 4.24; O18 5.45 -1.70 1.36; Ni(s) -0.89 -0.92 -0.05; Ni(s) 1.57 -0.82 0.11; Ni(s) 0.41 1.33 -0.05; Ni(s) -2.04 1.24 0.24; Ni(s) -3.35 3.41 0.05; Ni(s) -0.86 3.43 0.04; Ni(s) 2.79 -2.99 0.02; Ni(s) 4.03 -0.80 0.04; Ni(s) 6.57 -0.86 0.08; Ni(s) 5.35 -3.06 0.07"}}, "run_times": ["a search for a fragment's poses with the learned potential PET-MAD (81 atoms): 1,341 s on 16 vCPUs (AMD EPYC).", "a search for a step's saddles with the learned potential PET-MAD (82 atoms): 1,594 s on 16 vCPUs (AMD EPYC).", "rev-vdW-DF2 search for a saddle and its ends in our DFT code, with the learned potential PET-MAD choosing the steps, 2 runs (82 atoms): 923 to 1,025 s each on 16 vCPUs (AMD EPYC, Intel Xeon).", "rev-vdW-DF2 relaxation of a slab in our DFT code (64 atoms): 78 s on 16 vCPUs (AMD EPYC).", "rev-vdW-DF2 single point on a slab in our DFT code, with a search for lower electronic states, 3 runs (64 to 82 atoms): 145 to 278 s each on 16 vCPUs (AMD EPYC, Intel Xeon).", "r²SCAN+rVV10 single point on a slab in our DFT code, with a search for lower electronic states, 2 runs (64 to 82 atoms): 550 to 596 s each on 16 vCPUs (Intel Xeon).", "optB88-vdW single point on a slab in our DFT code, with a search for lower electronic states, 2 runs (64 to 82 atoms): 158 to 273 s each on 16 vCPUs (AMD EPYC, Intel Xeon).", "RPBE single point on a slab in our DFT code, with a search for lower electronic states, 2 runs (64 to 82 atoms): 316 to 425 s each on 16 vCPUs (Intel Xeon).", "searches for saddles and their ends with a learned potential, and not DFT (82 atoms): 15 s on one shared H100.", "rev-vdW-DF2 force constants of an adsorbate by finite differences in our DFT code, 3 runs (82 atoms): 710 to 1,410 s each on 16 vCPUs (AMD EPYC)."]}